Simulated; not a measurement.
{"formula": "LaH2I", "space_group": "R-3m", "property": "relaxed structure and formation energy", "method": {"name": "r²SCAN+rVV10", "program": "dft", "known_error": "On layered crystals in our tests, it missed measured formation enthalpies by 0.08 eV per atom and volumes by 1.9% on average. Its competing phases and elements may have used any of our builds. Put on one zero, their energies agreed within 0.13 meV per atom in nine of ten, but about one magnetic run in fifty ended in another state."}, "notes": ["A learned potential took the relaxation's first steps, and DFT finished it. No distortion of lower symmetry was looked for, except any that an order of spins or orbitals brings, so the crystal may be unstable against one.", "The values with spin–orbit coupling rest on a further run, with no atom moved. All the others leave it out.", "The hull is built from a list of measured and predicted phases of these elements, in the same method. Most of those were relaxed by a learned potential and then loosely by DFT, which in a few left the potential's cell as it was.", "The formation energy leaves out zero-point energy, which matters with so much hydrogen.", "A label such as H1 counts that element's sites, in the structure's order.", "The formation energy is relative to double hcp La, H₂ molecules and solid I₂.", "The gap in r²SCAN+rVV10 is typically 20 to 30% too narrow, by our tests."], "caution": "Some of these results are doubtful; see the notes after them.", "structure": {"cell": {"a": 4.104, "c": 34.083}, "sites": [["La", "6c", 0, 0, 0.1163], ["H", "6c", 0, 0, 0.1876], ["H", "6c", 0, 0, 0.4552], ["I", "6c", 0, 0, 0.2827]], "relaxed_in": "r²SCAN+rVV10", "before_relaxation": {"source": "a calculated one, made by putting other elements into a structure from the Materials Project or the Crystallography Open Database and relaxing it with the learned potential PET-OMat", "space_group": "R-3m", "cell": {"a": 4.122, "c": 35.785}, "sites": [["La", "6c", 0, 0, 0.1187], ["H", "6c", 0, 0, 0.1868], ["H", "6c", 0, 0, 0.4572], ["I", "6c", 0, 0, 0.2773]]}}, "values": {"formation_energy_eV_per_atom": -1.117, "energy_above_hull_meV_per_atom": 0, "cohesive_energy_eV_per_atom": 3.71, "band_gap_eV": 2.55, "gap_is_direct": false, "least_direct_gap_eV": 2.96, "density_g_per_cm3": 5.37, "volume_Å3_per_atom": 20.71, "magnetic_order": "none", "formation_energy_with_spin_orbit_eV_per_atom": -1.113, "band_gap_with_spin_orbit_eV": 2.54, "least_direct_gap_with_spin_orbit_eV": 2.93, "dimensions_of_bonding": 2, "is_polar": false, "nearest_neighbours_Å": {"La–H": 2.38, "H–I": 3.24}, "neighbours": {"La": "7 H (3 at 2.38, 1 at 2.43 and 3 at 2.57 Å) and 3 I at 3.26 Å", "H1": "4 La (1 at 2.43 and 3 at 2.57 Å)", "H2": "3 La at 2.38 Å", "I": "1 H at 3.24 Å and 3 La at 3.26 Å"}, "lowest_mixture_of_other_formulas": [{"formula": "LaH3", "space_group": "Fm-3m", "share_of_atoms": 0.5, "formation_energy_eV_per_atom": -0.704, "structure_is_from": "the Materials Project"}, {"formula": "LaHI2", "space_group": "P6_3/mmc", "share_of_atoms": 0.5, "formation_energy_eV_per_atom": -1.515, "structure_is_by_analogy": true}], "energy_above_that_mixture_meV_per_atom": -8}, "notes_on_the_results": {"notes": ["Through its 7 H and 3 I, La shares faces with 6 La, and edges with 3 La.", "The strongest bonds, judged by their lengths, form layers, and the shortest contact between those is I–I at 4.19 Å.", "Another structure of this formula, one built by analogy with a form of AcH₂I, in space group P-3m1, is level with the crystal, and has nearly the same volume.", "No moments survive from a start with parallel spins.", "The band gap is indirect, from Γ to a point near k = (0.31, 0.34, 1). The least direct gap lies at a point near k = (0.03, 0.03, 0). Here k is in the reciprocal axes of the conventional cell."]}, "run_times": {"relaxation_and_ground_state": ["The learned potential PET-MAD, first guess at the structure, which DFT may not use (8 atoms): 16 s on 4 vCPUs (AMD EPYC).", "r²SCAN+rVV10 single point, 2 runs (8 atoms): 7 s (64 k-points, spin-polarised) and 7 s (49 k-points) on 4 vCPUs (Intel Xeon).", "r²SCAN+rVV10 relaxation (8 atoms, 64 k-points, 8 steps): 16 s on 4 vCPUs (Intel Xeon).", "r²SCAN+rVV10 relaxation (8 atoms, 338 k-points, 2 steps): 8 s on 16 vCPUs (Intel Xeon).", "r²SCAN+rVV10 single point with band energies, 4 runs (8 atoms, 64 k-points): from 7 s (bands at 49 k-points) to 7 s (bands at 19 k-points) on 4 vCPUs (Intel Xeon), summing to 28 s.", "r²SCAN+rVV10+SOC single point with band energies (8 atoms, 49 k-points, bands at 11 k-points): 7 s on 16 vCPUs (Intel Xeon).", "Together these used 8.9 vCPU-minutes."]}}